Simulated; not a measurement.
{"formula": "Pd3ZnB", "space_group": "Cc", "property": "electric field gradients and quadrupole couplings", "method": {"name": "r²SCAN", "program": "our DFT code", "known_error": "In our tests on 74 crystals, 83 quadrupole couplings of various elements lay typically 10% from the measured ones, and within 25% four times in five, though small ones can be far off."}, "notes": ["The gradients are for atoms at rest. Vzz is the tensor's principal value of largest size. A coupling is the size of eQVzz/h, for the isotope's tabulated quadrupole moment Q (Stone, IAEA, INDC(NDS)-0833, 2021). A site's number counts its element's sites in the structure's order."], "caution": "Some of these results are doubtful; see the notes after them.", "values": {"sites": {"Pd1": {"Vzz_1e21_V_per_m2": 4.82, "asymmetry": 0.33, "isotope": "105Pd", "quadrupole_coupling_size_MHz": 76.8, "highest_NQR_line_MHz": 22.6}, "Pd2": {"Vzz_1e21_V_per_m2": 5.16, "asymmetry": 0.07, "isotope": "105Pd", "quadrupole_coupling_size_MHz": 82.4, "highest_NQR_line_MHz": 24.7}, "Pd3": {"Vzz_1e21_V_per_m2": -6.03, "asymmetry": 0.55, "isotope": "105Pd", "quadrupole_coupling_size_MHz": 96.2, "highest_NQR_line_MHz": 27.4}, "Zn": {"Vzz_1e21_V_per_m2": -3.89, "asymmetry": 0.12, "isotope": "67Zn", "quadrupole_coupling_size_MHz": 11.5, "highest_NQR_line_MHz": 3.43}, "B": {"Vzz_1e21_V_per_m2": 0.63, "asymmetry": 0.3, "Vzz_axis": "at 74° to its shortest bond (to Pd)", "isotope": "11B", "quadrupole_coupling_size_MHz": 0.62, "highest_NQR_line_MHz": 0.315}}}, "structure": {"cell": {"a": 9.488, "b": 5.684, "c": 5.55, "beta": 115.63}, "sites": [["Pd", "4a", 0, 0.0648, 0], ["Pd", "4a", 0.0294, 0.4242, 0.6676], ["Pd", "4a", 0.2794, 0.1937, 0.6303], ["Zn", "4a", 0.2619, 0.2856, 0.1009], ["B", "4a", 0.0448, 0.251, 0.3462]], "relaxed_in": "r²SCAN", "starting_structure": "a calculated one from the Open Quantum Materials Database"}, "ground_state": {"method": "r²SCAN", "program": "our DFT code", "energy_above_hull_meV_per_atom": 51, "magnetic_order": "none"}, "notes_on_the_results": {"notes": ["By Löwdin's projections, B's p orbital along the axis of Vzz holds 0.80 electrons, and the two across it 0.88 each on average. These counts move charge from anions to cations, so they compare only between sites with like neighbours, and to about 0.03 electron. In our tests an imbalance of under 0.2 electron followed the gradient poorly.", "The gradient at Pd1, Pd2 and Pd3 is what is left of large parts that cancel. In our repeats of gradients over 0.3 × 10²¹ V/m² that passed our other checks, our DFT code's and VASP's sizes differed by over a quarter at 3 of 36 sites of Pd and 12 of 55 of Pt.", "At Pd1, Pd2, Pd3 and Zn, a coarser mesh of k-points may change the gradient by up to a quarter, or by 0.04 × 10²¹ V/m² where it is small."]}, "run_times": {"this_property": ["Our DFT code, r²SCAN single point with electric field gradients, 2 runs (10 atoms): 35 s (1,440 k-points) and 64 s (2,925 k-points) on 16 vCPUs (AMD EPYC).", "Our DFT code, r²SCAN single point (10 atoms, 648 k-points): 19 s on 16 vCPUs (AMD EPYC).", "Together these used 31 vCPU-minutes."]}}